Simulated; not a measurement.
{"molecule": "Al(MeCp)Me", "what": "The cross section and rate for the ionisation of methyl(methylcyclopentadienyl)aluminium by electrons, with its polarisability, in the gas", "formula": "C7H10Al", "ligands": {"MeCp": "methylcyclopentadienyl", "Me": "methyl"}, "about": "Each species is calculated as one molecule in vacuum, in its lowest form found. Molecules are chosen to fill series, and some have never been made.", "series": ["The ions of M(MeCp)Me, in the gas", "The ions of AlMeX, in the gas", "The ions of Al(MeCp)Meₙ, in the gas"], "method": {"structure": "The lowest form found of the neutral, a doublet, from starts that the learned potential OrbMol-v2 proposed. It was relaxed in ωB97X-D3(BJ), in PySCF.", "cross_section": "The binary-encounter-Bethe (BEB) model of Kim and Rudd (Phys. Rev. A 50, 3954), a formula with no fitted constant, on the binding and kinetic energies of Hartree–Fock orbitals from PySCF 2.15.1. Those are in def2-TZVP. The level with the largest share (96%) of the orbital that ωB97X-D3(BJ)'s ion lacks is moved to ωB97M-V's vertical ionisation energy, as is any that lies above that, and the others keep Hartree–Fock's energies, which are often too deep. The rates depend strongly on those levels, so they're rougher than the peak. It's the total over all the ions that a collision gives, but leaves out excitation followed by autoionisation. Orbitals of like energies are listed together. Atoms beyond Ne have that basis uncontracted, and SBKJC core potentials, after Huo and Kim (Chem. Phys. Lett. 319, 576). Ionisation from those cores is left out.", "on_G₀W₀'s_levels": "The same sum, on ωB97X-D3(BJ)'s orbitals in that basis, with their binding energies from PySCF's G₀W₀ (density-fitted, by analytic continuation), and with no level moved. Each estimates a band of the photoelectron spectrum, without spin–orbit coupling, though beyond about 20 eV a real band often breaks up into satellites. Levels that DFT puts deeper than 40 eV only keep DFT's energies, and are marked so. A level's make-up is Löwdin's, in the free atoms' orbitals. Each spin has levels of its own, which only roughly stand for the ion's multiplets.", "dipole_and_polarisability": "ωB97M-V without its VV10 term, in PySCF, with all electrons in x2c-TZVPPall and diffuse functions. The polarisability is the electronic part alone, from the dipole in small static fields."}, "checks_against_measurements": ["On 13 measured peak cross sections of main-group molecules (etchants, CO2 and halides of Si, Ga, Ge and Sn), BEB on Hartree–Fock's levels is off by a mean of 1.54 Å² (20.6%), and it misses the limits that were set beforehand (20% in values, 50% in their differences, and 85% of those with the right sign). Its mean signed error is -9.8%, and its largest is 3.71 Å². Its differences between related molecules are 38% off, and 10 of the 11 that are clearly not zero have the right sign. On those 13, BEB on G₀W₀'s levels is off by 22.7%, and misses the limits too. On 7 more (alcohols, oxides of nitrogen and C2H2), which are too few to judge, the two are off by 12.5% and 20.6%, or 16.1% and 19.5% with a rough value for SiMe4.", "The rates, and the cross sections away from the peak, aren't checked.", "On 240 measured photoelectron bands up to 20 eV, of 50 small closed-shell molecules with no metal (matched in order), G₀W₀ is off by a mean of 0.24 eV (1.6%) and at most 1.0 eV, which passes the limit of 3% that was set beforehand. On 58 measured first bands of closed shells, many with heavy atoms, G₀W₀ is off by a mean of 0.15 eV (1.3%) and at most 0.5 eV, which passes the limit of 3% that was set beforehand. Radicals' aren't checked.", "On 16 measured polarisabilities (of hydrides, halides, three metallocenes and OsO4), ωB97M-V is off by a mean of 0.31 Å³ (3.6%), which passes the limit of 6% that was set beforehand, as do its trends. It had no case like this one, so this counts as unchecked."], "vertical_ionisation_energy_eV": {"ωB97M-V": 5.9, "PBE0-D3(BJ)": 6.04, "r²SCAN-D4": 6.09, "B2GP-PLYP-D3(BJ)": 5.95, "CCSD(T)": 5.99}, "Hartree–Fock_orbitals_[binding_eV,kinetic_eV,electrons]": [[6.5, 19.4, 1, "moved to the ionisation energy"], [8.7, 29.0, 1], [9.4, 26.4, 3], [10.9, 22.6, 1], [11.9, 24.1, 1], [13.8, 34.9, 2], [14.1, 25.4, 4], [14.3, 38.6, 2], [14.8, 27.3, 1], [15.1, 33.4, 4], [15.2, 26.4, 1], [15.9, 28.5, 2], [16.7, 21.9, 2], [18.7, 30.8, 2], [20.0, 33.1, 2], [20.5, 35.1, 2], [24.4, 31.8, 2], [24.8, 39.1, 2], [26.4, 40.6, 2], [28.0, 38.1, 2], [32.5, 36.9, 2], [305.7, 435.9, 14]], "BEB_cross_section_Å²": {"8 eV": 0.674, "10 eV": 1.51, "12 eV": 2.71, "15 eV": 4.63, "20 eV": 8.79, "30 eV": 14.7, "50 eV": 19.3, "70 eV": 19.9, "100 eV": 19.0, "200 eV": 14.7, "500 eV": 8.46, "1000 eV": 5.09}, "its_peak": {"eV": 68, "Å²": 19.9}, "BEB_rate_coefficient_for_Maxwellian_electrons_m³_per_s": {"kT = 2 eV": {"value": 1.9e-15, "with_the_methods'_highest_and_lowest_ionisation_energies": [1.7e-15, 1.9e-15]}, "kT = 3 eV": {"value": 8.8e-15, "with_the_methods'_highest_and_lowest_ionisation_energies": [8.3e-15, 8.8e-15]}, "kT = 5 eV": {"value": 3.9e-14, "with_the_methods'_highest_and_lowest_ionisation_energies": [3.7e-14, 3.9e-14]}, "kT = 10 eV": {"value": 1.6e-13, "with_the_methods'_highest_and_lowest_ionisation_energies": [1.6e-13, 1.6e-13]}}, "on_G₀W₀'s_levels": {"G₀W₀_levels_[binding_eV,kinetic_eV,electrons,make-up]": [[6.3, 19.9, 1, "37% Al 3s, 31% Al 3p"], [8.7, 30.3, 1, "86% C 2p"], [9.1, 28.6, 2, "85% C 2p"], [9.3, 28.2, 1, "89% C 2p"], [10.4, 23.3, 1, "72% C 2p"], [11.1, 24.2, 1, "73% C 2p"], [12.7, 36.0, 2, "72% C 2p, 26% H 1s"], [13.0, 39.1, 2, "87% C 2p"], [13.4, 25.9, 4, "59% C 2p, 38% H 1s"], [13.7, 35.5, 4, "73% C 2p, 24% H 1s"], [14.0, 25.1, 2, "66% C 2p, 26% H 1s"], [14.8, 28.9, 2, "61% C 2p, 33% H 1s"], [15.1, 22.2, 2, "79% C 2p"], [16.9, 32.6, 2, "62% C 2p, 21% H 1s"], [18.0, 34.1, 4, "52% C 2p, 23% H 1s"], [21.4, 32.6, 2, "52% C 2s, 38% H 1s"], [21.6, 40.1, 2, "47% C 2s, 29% C 2p"], [22.6, 41.3, 2, "54% C 2s, 30% C 2p"], [24.1, 38.6, 2, "56% C 2s, 24% C 2p"], [27.3, 37.3, 2, "62% C 2s, 25% C 2p"], [279.7, 435.4, 14, "99% C 1s", "DFT's"]], "BEB_cross_section_Å²": {"8 eV": 0.483, "10 eV": 1.32, "12 eV": 2.59, "15 eV": 5.04, "20 eV": 9.93, "30 eV": 16.6, "50 eV": 21.4, "70 eV": 22.0, "100 eV": 21.0, "200 eV": 16.1, "500 eV": 9.22, "1000 eV": 5.53}, "its_peak": {"eV": 66, "Å²": 22.1}, "BEB_rate_coefficient_for_Maxwellian_electrons_m³_per_s": {"kT = 2 eV": 1.7e-15, "kT = 3 eV": 8.6e-15, "kT = 5 eV": 4.1e-14, "kT = 10 eV": 1.8e-13}, "agreement": "Its first level, at 6.25 eV, is 6% above ωB97M-V's vertical ionisation energy. Its peak is 11% above that on Hartree–Fock's levels, and its rate at kT = 3 eV is 2% below theirs."}, "in_ωB97M-V": {"dipole_moment_D": 1.2, "mean_polarisability_Å³": 17.8}, "atoms_in_ωB97X-D3(BJ)_Å": "Al 0.000 0.000 0.000; C 2.046 0.939 0.161; C 1.062 1.966 0.197; C 0.862 3.049 -0.825; C 0.295 1.766 1.379; C 0.875 0.685 2.116; C 1.948 0.177 1.368; H 2.789 0.805 -0.627; H -0.189 3.369 -0.869; H 1.159 2.713 -1.829; H 1.472 3.931 -0.571; H -0.548 2.381 1.696; H 0.494 0.278 3.053; H 2.553 -0.694 1.620; C -0.944 0.406 -1.711; H -1.587 1.296 -1.603; H -0.217 0.608 -2.518; H -1.577 -0.439 -2.024", "run_times": ["ωB97X-D3(BJ) relaxations of a neutral species, with its vibrations, and its single points in four functionals and with spin–orbit coupling, and its ions at that structure, its Hartree–Fock orbitals and its dipole in small fields, in PySCF (18 atoms): 1,278 s on 8 vCPUs (AMD EPYC).", "ωB97X-D3(BJ) single points of a neutral and its cation, with the neutral's Hartree–Fock orbitals and G0W0 levels, in PySCF (18 atoms): 168 s on 8 vCPUs (Intel Xeon)."]}